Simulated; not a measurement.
{"formula": "BaMnAgAs2", "space_group": "I-4m2", "property": "electric field gradients and quadrupole couplings", "method": {"name": "r²SCAN", "program": "dft", "known_error": "In our tests on 74 crystals, none a known magnet or with a U, 83 quadrupole couplings lay typically 10% from the measured ones, but small ones can be far off, and in four salts with nearly degenerate d orbitals Fe's Mössbauer splittings were mostly 1.6 to 3 times too large."}, "notes": ["The gradients are for atoms at rest. Vzz is the tensor's principal value of largest size. A coupling is the size of eQVzz/h, for the isotope's tabulated quadrupole moment Q (Stone, IAEA, INDC(NDS)-0833, 2021).", "The gradients are those of the magnetic state, whose order, uneven filling of the orbitals or slight distortion can give a site a gradient or an asymmetry that the structure's symmetry forbids. Where it makes a site's atoms differ, the largest is given. An NQR line leaves out the hyperfine field of that order, which would split it.", "The remaining notes are on the crystal's structure and ground state.", "r²SCAN can give a metal moments that are too large, or that the real one lacks, and can choose the wrong order."], "caution": "Some of these results are doubtful; see the notes after them.", "values": {"sites": {"Ba": {"Vzz_1e21_V_per_m2": 0.36, "asymmetry": 0.0, "isotope": "137Ba", "quadrupole_coupling_size_MHz": 2.05, "highest_NQR_line_MHz": 1.02}, "Mn": {"Vzz_1e21_V_per_m2": 1.52, "asymmetry": 0.0, "isotope": "55Mn", "quadrupole_coupling_size_MHz": 12.1, "highest_NQR_line_MHz": 3.63}, "Ag": {"Vzz_1e21_V_per_m2": 2.5, "asymmetry": 0.0}, "As": {"Vzz_1e21_V_per_m2": -4.78, "asymmetry": 0.36, "Vzz_axis": "at right angles to c", "isotope": "75As", "quadrupole_coupling_size_MHz": 35.9, "highest_NQR_line_MHz": 18.3}}}, "structure": {"cell": {"a": 4.28, "c": 13.004}, "sites": [["Ba", "2a", 0, 0, 0], ["Mn", "2c", 0, 0.5, 0.25], ["Ag", "2d", 0, 0.5, 0.75], ["As", "4e", 0, 0, 0.3655]], "relaxed_in": "r²SCAN", "starting_structure": "a calculated one from the Open Quantum Materials Database"}, "ground_state": {"method": "r²SCAN", "program": "dft", "energy_above_hull_meV_per_atom": 60, "magnetic_order": "ferromagnetic"}, "notes_on_the_results": {"notes": ["By Löwdin's projections, As's p orbital along the axis of Vzz holds 1.40 electrons, and the two across it 1.35 each on average. These counts move charge from anions to cations, so they compare only between sites with like neighbours, and to about 0.03 electron. In our tests an imbalance of under 0.2 electron followed the gradient poorly.", "At Ba, Mn and Ag, a coarser mesh of k-points may change the gradient by up to a quarter, or by 0.04 × 10²¹ V/m² where it is small."]}, "run_times": {"this_property": ["r²SCAN single point with electric field gradients, 2 runs (5 atoms, spin-polarised): 29 s (1,728 k-points) and 60 s (4,000 k-points) on 16 vCPUs (AMD EPYC).", "r²SCAN single point (5 atoms, 800 k-points, spin-polarised): 75 s on 4 vCPUs (AMD EPYC).", "Together these used 29 vCPU-minutes."]}}